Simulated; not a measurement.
{"property": "formation energy and charge levels of a defect in a 2D semiconductor or insulator", "host": "monolayer MoTe₂ (2H)", "formula": "MoTe2", "defect": "F on a site of Te", "symbol": "F_Te", "series": ["Atoms on a site of Te, in monolayer MoTe₂, with what is put in changing", "Monolayers with F on the site of an anion, with the host changing"], "method": "Plane-wave PAW DFT in our DFT code, on a free-standing monolayer that repeats only in its plane, with no symmetry and no vibrations. r²SCAN+rVV10 made 92 rough relaxations in a cell of 36 sites at one k-point, from different sites, remade bonds, random moves and net spins, and from the lowest neutral shapes among 120 relaxations in the learned potential PET-MAD and in another. r²SCAN+rVV10 relaxed the lowest few at each charge in the main cell of 108 sites at Γ, and HSE06, which has no dispersion here, relaxed the lowest few of those, and each charge's shape at the next. r²SCAN+rVV10 also tried HSE06's lowest. rev-vdW-DF2 relaxed only r²SCAN+rVV10's lowest, or failing that HSE06's. Each of these three functionals has its own lattice, which is held. Forces were brought under 0.025 eV/Å. The charges from −2 to +2 were tried. The screened hybrid is a single point on HSE06's structure. It is r²SCAN with a share of exact exchange that follows the sheet's calculated screening, from 5% at short range to 100% at long range. Spin–orbit coupling is only in the values that name it, which are single points with any moment along the normal. Each listed charge's lowest state in the main cell was tested by our DFT code's search for lower electronic states. A charged cell is corrected to a lone defect by our own form of the dielectric-slab correction (after Komsa and others, Phys. Rev. X 4, 031044), with r²SCAN+rVV10's static polarisabilities and the far atoms' potentials. VASP 6.6.1 repeated r²SCAN+rVV10's structures as single points.", "lab_check_and_known_error": "This kind missed its lab check for levels, sites and ionisation energies, and passed it for the type of doping. The levels were measured by tunnelling in Mo and W dichalcogenides on substrates, while these sheets are free, and are themselves uncertain by 0.1 to 0.35 eV. With spin–orbit shifts added, HSE06's one-electron levels missed 21 measured depths by 0.30 eV on average (14% of the gap, against a mark of 10%), mostly by being shallower, and ordered 87% of clearly different pairs rightly. Its charge transition levels missed 12 by 0.29 eV (15%), the screened hybrid's by 0.27 (14%), and both ordered only 55% rightly. HSE06 had the measured type of doping in 24 of 26 cases, and the site, shape or spin in 10 of 14, some of them measured on thicker crystals, and two hosts' ionisation energies missed by 3% on average. Before doubtful measurements were set aside those were 25 of 29, 10 of 15 and, for three hosts, 6%. No formation energy was checked against a measurement. In r²SCAN+rVV10, and mostly in Mo and W dichalcogenides, a cell about twice as large moved formation energies and levels by 0.02 eV on average (under 1% of the mean energy or gap), though a shallow carrier's can move by 0.2. In that functional VASP repeated 49 formation energies to 0.02 eV on average (0.7% of their mean size), and 99 levels to under 0.01 eV (0.3% of the gap). In 59 cases from across this kind, a search with three times the starts found an HSE06 state that was over 0.1 eV lower (4% of a typical gap) at 10 of 195 charges, by up to 0.85 eV, though at none in a Mo or W dichalcogenide.", "definitions": "A defect counts as named while its guests stay near their sites and no other atom leaves its own by most of a bond. Other defects of the same atoms, such as swaps, weren't searched in full. Charge transition levels are thermodynamic, between the lowest shapes and spins found at each charge, and include the weakly screened energy of charging a sheet in vacuum. Of the band gaps, only the screened hybrid's and G₀W₀'s have that energy too, so a level just beyond another method's edge (a negative depth) can be inside a free sheet's gap. The screened hybrid's depths can be a few tenths of an eV too large, as its gap is mostly wider than G₀W₀'s and lacks spin–orbit coupling. A substrate or a dielectric would narrow the gap, and make donors and acceptors shallower. A carrier spreads over the cell if its mean weight on the outer half of the atoms is over 60% of that on all. A charge that is only such a carrier isn't counted, and a method that doesn't hold a charge has no value for its levels. A defect that is positive at mid-gap acts as a donor, and one that is negative as an acceptor, while a neutral one may still be a deep trap. There two charges are given where a level lies within 0.1 eV, and a neutral defect's spread carrier counts as given up. The screening length is 2π times the in-plane polarisability. One-electron levels are Kohn–Sham eigenvalues above that method's valence band, aligned by the far atoms with no charge correction. They're among the ten bands on either side of the last filled one, less those that spread over the cell. Without spin or spin–orbit coupling each holds two electrons. HSE06's solid reservoirs have r²SCAN+rVV10's cells, which are scaled to its own minimum unless they hold layers, chains or molecules. In a limit that is rich in one of the host's elements, the monolayer sets the other's, and no further compound is considered. A method in which the monolayer is unstable against its elements has no such limits. Heights count from the bent sheet, and nearest atoms are in Å from the defect's middle, with z along the normal. Moments are Hirshfeld's. A small v is a vacancy.", "notes": ["F_Te(-1) has another spin within 0.05 eV in HSE06, so its spin is undecided.", "F_Te(-1) has opposed moments in HSE06, which favours them, so it may be a broken-symmetry stand-in for the true spin state. Its largest moment is 1.6 μB there, and 1.2 in r²SCAN+rVV10.", "F_Te(-2) has opposed moments in HSE06, which favours them, so it may be a broken-symmetry stand-in for the true spin state. Its largest moment is 1.0 μB there, and 0.8 in r²SCAN+rVV10.", "In r²SCAN+rVV10 the level to the charge +2 lies well inside the valence band, and isn't listed.", "In HSE06 and the screened hybrid the charge -1 is stable over less than 0.15 eV, which is within the method's error."], "host_values": {"lattice_constants_Å": {"HSE06": [3.512], "r²SCAN+rVV10": [3.54], "rev-vdW-DF2": [3.538]}, "bonds_in_HSE06_Å": {"Mo–Te": [2.7]}, "band_gap_eV": {"HSE06": 1.57, "screened hybrid": 1.9, "r²SCAN+rVV10": 1.17, "rev-vdW-DF2": 1.11, "r²SCAN+rVV10 with spin–orbit coupling": 1.04, "G₀W₀ from r²SCAN, on HSE06's structure": 1.67}, "valence_band_from_the_vacuum_eV": {"HSE06": -5.22, "screened hybrid": -5.4, "r²SCAN+rVV10": -5.08, "rev-vdW-DF2": -5.08, "r²SCAN+rVV10 with spin–orbit coupling": -4.95}, "static_screening_length_in_r²SCAN+rVV10_Å": 67.6, "carriers_trapped_by_the_perfect_sheet": {"about": "In the same cells and methods, the sheet with no defect was searched for a pair of holes or of electrons that traps itself, from joined atoms and broken bonds, and in HSE06 for a single carrier, from a few distortions. A positive depth means that they are lower trapped than in the band, and a negative one that the state is metastable. No barrier to trapping was calculated, and none of this was checked against a measurement.", "states": [{"carriers": "an electron", "structure_in_HSE06": "No bond is made or broken. The largest moment is 0.78 μB, on Mo.", "transition": "(0/-1)", "below_the_conduction_band_eV": {"HSE06": -0.06, "screened hybrid": 0.02}}, {"carriers": "two electrons", "structure_in_HSE06": "No bond is made or broken. The largest moment is 0.80 μB, on Mo.", "transition": "(0/-2)", "below_the_conduction_band_eV": {"HSE06": -0.33, "screened hybrid": -0.24}}]}, "formation_energy_eV_per_formula_unit": {"HSE06": -1.0, "r²SCAN+rVV10": -0.66, "rev-vdW-DF2": -0.53}}, "formation_energy_when_neutral_eV": {"from F₂ gas and solid Te (P3_121)": {"HSE06": -0.9, "r²SCAN+rVV10": -1.28, "rev-vdW-DF2": -1.07, "r²SCAN+rVV10 in VASP": -1.32}, "on the two limits": "They are lower bounds, since a guest's own compounds with the host's elements may form first, which can raise them by several eV.", "Mo-rich, with F from F₂ gas": {"HSE06": -1.4, "r²SCAN+rVV10": -1.61, "rev-vdW-DF2": -1.34}, "Te-rich, with F from F₂ gas": {"HSE06": -0.9, "r²SCAN+rVV10": -1.28, "rev-vdW-DF2": -1.07}}, "charge_with_the_Fermi_level_at_mid_gap": {"HSE06": "0", "screened hybrid": "+1 or 0", "r²SCAN+rVV10": "+1 or 0", "rev-vdW-DF2": "+1 or 0"}, "charges_stable_within_the_gap": {"HSE06": [1, 0, -1], "screened hybrid": [1, 0, -1]}, "charge_transition_levels": [{"transition": "(+1/0)", "from_the_vacuum_eV": {"HSE06": -4.57, "screened hybrid": -4.49, "r²SCAN+rVV10": -4.53, "rev-vdW-DF2": -4.49, "r²SCAN+rVV10 with spin–orbit coupling": -4.52, "r²SCAN+rVV10 in VASP": -4.54}, "above_the_valence_band_eV": {"HSE06": 0.64, "screened hybrid": 0.91, "r²SCAN+rVV10": 0.54, "rev-vdW-DF2": 0.59, "r²SCAN+rVV10 with spin–orbit coupling": 0.43}, "below_the_conduction_band_eV": {"HSE06": 0.93, "screened hybrid": 0.99, "r²SCAN+rVV10": 0.63, "rev-vdW-DF2": 0.52, "r²SCAN+rVV10 with spin–orbit coupling": 0.61}}, {"transition": "(0/-1)", "from_the_vacuum_eV": {"HSE06": -3.78, "screened hybrid": -3.7, "r²SCAN+rVV10": -3.77, "r²SCAN+rVV10 with spin–orbit coupling": -3.75, "r²SCAN+rVV10 in VASP": -3.77}, "above_the_valence_band_eV": {"HSE06": 1.44, "screened hybrid": 1.7, "r²SCAN+rVV10": 1.31, "r²SCAN+rVV10 with spin–orbit coupling": 1.19}, "below_the_conduction_band_eV": {"HSE06": 0.13, "screened hybrid": 0.21, "r²SCAN+rVV10": -0.13, "r²SCAN+rVV10 with spin–orbit coupling": -0.15}, "notes_on_the_results": {"caution": ["In HSE06 and the screened hybrid the perfect sheet's own level for trapped electrons is deeper than this one or within 0.2 eV of it, so in this step the defect holds them little better, if at all."]}}, {"transition": "(-1/-2)", "from_the_vacuum_eV": {"HSE06": -3.38, "screened hybrid": -3.31, "r²SCAN+rVV10": -3.34, "r²SCAN+rVV10 with spin–orbit coupling": -3.33, "r²SCAN+rVV10 in VASP": -3.35}, "above_the_valence_band_eV": {"HSE06": 1.84, "screened hybrid": 2.09, "r²SCAN+rVV10": 1.73, "r²SCAN+rVV10 with spin–orbit coupling": 1.61}, "below_the_conduction_band_eV": {"HSE06": -0.27, "screened hybrid": -0.19, "r²SCAN+rVV10": -0.56, "r²SCAN+rVV10 with spin–orbit coupling": -0.57}, "notes_on_the_results": {"caution": ["In HSE06 and the screened hybrid the perfect sheet's own level for trapped electrons is deeper than this one or within 0.2 eV of it, so in this step the defect holds them little better, if at all."]}}], "agreement_of_the_methods": "HSE06, r²SCAN+rVV10 and rev-vdW-DF2 agree on the sign of the formation energy from the elements, and span 0.38 eV, or 30% of the largest. HSE06, screened hybrid, r²SCAN+rVV10 and rev-vdW-DF2 agree on its charge at mid-gap, though a level lies close to there. From the vacuum, the 4 functionals' (+1/0) levels span 0.08 eV, or 5% of HSE06's gap. From the vacuum, the 3 functionals' (0/-1) levels span 0.08 eV, or 5% of HSE06's gap. From the vacuum, the 3 functionals' (-1/-2) levels span 0.07 eV, or 4% of HSE06's gap.", "states": [{"charge": 1, "method": "HSE06", "net_spin_μB": 0, "structure": "One F lies 0.72 Å inwards from a site of Te, with 3 Mo at 2.23 Å.", "Bader_charges_e": ["F -0.76"], "one_electron_levels_in_the_gap_eV": {"HSE06": ["1.45: empty, 82% on Mo, 16% on Te"], "r²SCAN+rVV10 with spin–orbit coupling": ["0.95 (×2): empty", "1.00 (×2): empty"]}, "charge_correction_eV": 0.64, "nearest_atoms": ["F 0.00 0.00 0.99", "Mo 0.00 -1.92 -0.12", "Mo 1.67 0.97 -0.12", "Mo -1.67 0.97 -0.12", "Te 0.00 0.00 -2.03", "Te 1.70 -2.96 1.72", "Te -1.70 -2.96 1.72", "Te -1.72 2.95 1.72", "Te 1.72 2.95 1.72", "Te 3.42 0.02 1.72", "Te -3.42 0.02 1.72", "Mo 3.46 -2.00 -0.06", "Mo -3.46 -2.00 -0.06", "Mo 0.00 4.00 -0.06"]}, {"charge": 0, "method": "HSE06", "net_spin_μB": 1, "structure": "One F lies 0.59 Å inwards and 0.34 Å sideways from a site of Te, with 2 Mo at 2.15 Å. From it, that site's other neighbours are 1 Mo at 2.83 Å.", "largest_moments_μB": ["Mo 1.11", "Mo -0.06", "Mo -0.06"], "Bader_charges_e": ["F -0.77"], "one_electron_levels_in_the_gap_eV": {"HSE06": ["0.14: up, filled, 64% on Mo, 31% on Te, 6% on F"], "r²SCAN+rVV10 with spin–orbit coupling": ["0.23: filled"]}, "nearest_atoms": ["F 0.00 0.00 1.13", "Mo -0.25 -1.76 -0.07", "Mo 1.41 1.10 -0.07", "Mo -2.14 1.24 -0.23", "Te -0.34 0.20 -1.94", "Te 1.44 -2.82 1.75", "Te 3.17 0.17 1.75", "Te 1.41 3.12 1.74", "Te -1.99 -2.77 1.74", "Te -3.73 0.20 1.70", "Te -2.04 3.14 1.70", "Mo 3.20 -1.84 -0.05"], "next_states_found": [{"higher_by_eV": {"HSE06": 0.13}, "net_spin_μB": 1, "structure": "One F lies 0.75 Å inwards from a site of Te, with 3 Mo at 2.21 and 2.27 (×2) Å. Its moments are opposed (a broken-symmetry state), so this isn't a true gap between multiplets."}]}, {"charge": -1, "method": "HSE06", "net_spin_μB": 2, "structure": "One F lies 0.63 Å inwards and 0.36 Å sideways from a site of Te, with 2 Mo at 2.14 and 2.17 Å. From it, that site's other neighbours are 1 Mo at 2.97 Å.", "largest_moments_μB": ["Mo 1.56", "Mo 0.90", "Mo -0.46", "Mo 0.14", "Mo -0.13", "Mo -0.07", "Mo 0.07"], "Bader_charges_e": ["F -0.77"], "one_electron_levels_in_the_gap_eV": {"HSE06": ["0.10: up, filled, 63% on Mo, 33% on Te", "0.69: up, filled, 70% on Mo, 27% on Te", "0.27: down, filled, 69% on Mo, 31% on Te"], "r²SCAN+rVV10 with spin–orbit coupling": ["0.13: filled", "0.21: filled", "0.75: filled"]}, "charge_correction_eV": 0.66, "nearest_atoms": ["F 0.00 0.00 1.10", "Mo -0.26 -1.78 -0.06", "Mo 1.53 1.00 -0.06", "Mo -2.34 1.24 -0.24", "Te -0.37 0.24 -1.88", "Te 1.43 -2.83 1.76", "Te 3.21 0.11 1.81", "Te -2.02 -2.77 1.73", "Te 1.37 3.09 1.69", "Te -2.07 3.14 1.71", "Te -3.82 0.18 1.72", "Mo 3.20 -1.87 -0.03"], "next_states_found": [{"higher_by_eV": {"HSE06": 0.01}, "net_spin_μB": 0, "structure": "One F lies 0.59 Å inwards and 0.41 Å sideways from a site of Te, with 2 Mo at 2.13 and 2.16 Å. From it, that site's other neighbours are 1 Mo at 3.00 Å. Its moments are opposed (a broken-symmetry state), so this isn't a true gap between multiplets."}, {"higher_by_eV": {"HSE06": 0.26}, "net_spin_μB": 0, "structure": "One F lies 0.50 Å inwards and 0.51 Å sideways from a site of Te, with 2 Mo at 2.13 Å. From it, that site's other neighbours are 1 Mo at 3.08 Å."}]}, {"charge": -2, "method": "HSE06", "net_spin_μB": 1, "structure": "One F lies 0.27 Å inwards and 0.33 Å sideways from a site of Te, with 2 Mo at 2.13 and 2.15 Å. From it, that site's other neighbours are 1 Mo at 2.98 Å. Of the host's atoms, these have drawn together: Mo–Mo from 3.51 to 2.87 Å.", "largest_moments_μB": ["Mo 1.02", "Mo 0.93", "Mo -0.85", "Mo -0.75", "Mo 0.71", "Mo 0.59", "Mo -0.53"], "Bader_charges_e": ["F -0.76"], "one_electron_levels_in_the_gap_eV": {"HSE06": ["0.08: up, filled, 67% on Mo, 29% on Te", "0.20: up, filled, 66% on Mo, 33% on Te", "0.47: up, filled, 68% on Mo, 30% on Te", "0.20: down, filled, 66% on Mo, 33% on Te", "0.40: down, filled, 69% on Mo, 29% on Te"], "r²SCAN+rVV10 with spin–orbit coupling": ["0.14: filled", "0.20 (×2): filled", "0.41: filled", "0.55: filled"]}, "charge_correction_eV": 2.59, "nearest_atoms": ["F 0.00 0.00 1.43", "Mo -1.18 0.95 -0.07", "Mo 0.32 -1.50 -0.07", "Mo 2.11 1.19 -0.30", "Te -1.37 -2.83 1.68", "Te -3.15 0.19 1.70", "Te -1.43 3.08 1.67", "Te 2.02 3.09 1.64", "Te 2.00 -2.78 1.69", "Te 3.71 0.19 1.66", "Te 0.39 0.21 -2.13", "Mo -3.22 -1.86 -0.03"], "next_states_found": [{"higher_by_eV": {"HSE06": 0.11}, "net_spin_μB": 1, "structure": "One F lies 0.62 Å inwards and 0.45 Å sideways from a site of Te, with 2 Mo at 2.14 Å. From it, that site's other neighbours are 1 Mo at 3.15 Å. Its moments are opposed (a broken-symmetry state), so this isn't a true gap between multiplets."}, {"higher_by_eV": {"HSE06": 0.26}, "net_spin_μB": 3, "structure": "One F lies 0.69 Å inwards and 0.46 Å sideways from a site of Te, with 2 Mo at 2.20 Å. From it, that site's other neighbours are 1 Mo at 2.87 Å."}]}], "lowest_neutral_shapes_of_the_search": [{"method": "r²SCAN+rVV10, roughly, in the small cell", "above_the_lowest_eV": 0.0, "net_spin_μB": 1, "structure": "One F lies 0.58 Å inwards and 0.35 Å sideways from a site of Te, with 2 Mo at 2.16 Å. From it, that site's other neighbours are 1 Mo at 2.85 Å."}, {"method": "r²SCAN+rVV10, roughly, in the small cell", "above_the_lowest_eV": 1.35, "net_spin_μB": 1, "structure": "One Mo lies 0.09 Å from the sheet's middle plane, in a hollow, with 2 Mo at 2.64 Å and 6 Te at 2.69 (×2), 2.70 (×2), 2.86 and 2.92 Å. One F lies 0.58 Å inwards and 0.52 Å sideways from a site of Te, with 2 Mo at 2.14 Å. A site of Mo is empty, and around it Te–Te is 3.55 (×2), 3.62 (×2), 3.72 and 3.96 Å, against 3.54 and 3.59 Å in the perfect sheet. Those two sites are 2.72 Å apart."}, {"method": "r²SCAN+rVV10, roughly, in the small cell", "above_the_lowest_eV": 1.79, "net_spin_μB": 1, "structure": "One Mo lies 0.14 Å from the sheet's middle plane, bridging two atoms, with 1 F at 2.28 Å, 2 Mo at 2.62 and 2.68 Å and 6 Te at 2.67, 2.71, 2.75, 2.89, 3.02 and 3.04 Å. One F lies 0.62 Å inwards and 0.34 Å sideways from a site of Te, with 3 Mo at 2.19 and 2.27 (×2) Å. A site of Mo is empty, and around it Te–Te is 3.37, 3.41, 3.57, 3.61, 3.65 and 3.79 Å, against 3.54 and 3.59 Å in the perfect sheet. Those two sites are 2.72 Å apart."}, {"method": "r²SCAN+rVV10, roughly, in the small cell", "above_the_lowest_eV": 2.14, "net_spin_μB": 1, "structure": "One Mo lies 0.72 Å along the normal and 1.27 Å sideways from a site of Mo, with 1 F at 1.92 Å, 3 Mo at 2.53, 3.12 and 3.40 Å and 5 Te at 2.69, 2.77, 2.93, 2.97 and 3.08 Å. From it, that site's other neighbours are 1 Te at 4.44 Å. One F lies 0.68 Å outwards and 0.48 Å sideways from a site of Te, with 1 Mo at 1.92 Å. From it, that site's other neighbours are 2 Mo at 3.49 and 3.52 Å. Those two sites are 2.72 Å apart."}], "run_times": ["r²SCAN+rVV10 single point in our DFT code (36 atoms): 14 s on 4 vCPUs (AMD EPYC).", "r²SCAN+rVV10 rough relaxations of the search, up to eight in turn, in our DFT code, 21 runs (36 atoms): 26 to 6,046 s each on 4 vCPUs (AMD EPYC, Intel Xeon).", "relaxations with a learned potential, and not DFT (36 atoms): 5 s on one shared H100.", "relaxations with the learned potential PET-MAD, and not DFT (36 atoms): 54 s on 16 vCPUs (Intel Xeon).", "r²SCAN+rVV10 single point in our DFT code, 6 runs (108 atoms): 46 to 355 s each on 16 vCPUs (AMD EPYC, Intel Xeon).", "r²SCAN+rVV10 relaxation in our DFT code, 13 runs (108 atoms): 79 to 1,140 s each on 16 vCPUs (AMD EPYC, Intel Xeon).", "HSE06 single point in our DFT code (108 atoms): 408 s on 16 vCPUs (AMD EPYC).", "HSE06 relaxation in our DFT code, 8 runs (108 atoms): 17 to 85 s each on one H100.", "HSE06 relaxation in our DFT code, 5 runs (108 atoms): 16 to 40 s each on one H200.", "HSE06 relaxation in our DFT code, 3 runs (108 atoms): 2,147 to 8,663 s each on 16 vCPUs (Intel Xeon).", "HSE06 search for a lower electronic state in our DFT code (108 atoms): 103 s on one H200.", "r²SCAN+rVV10 search for a lower electronic state in our DFT code, 4 runs (108 atoms): 372 to 2,450 s each on 16 vCPUs (AMD EPYC, Intel Xeon).", "screened hybrid single point in our DFT code (108 atoms): 43 s on one H200.", "screened hybrid single point with a search for a lower electronic state in our DFT code, 3 runs (108 atoms): 74 to 212 s each on one H100.", "rev-vdW-DF2 single point in our DFT code (108 atoms): 52 s on 16 vCPUs (AMD EPYC).", "rev-vdW-DF2 relaxation with a search for a lower electronic state in our DFT code, 4 runs (108 atoms): 100 to 539 s each on 16 vCPUs (AMD EPYC).", "r²SCAN+rVV10 spin–orbit single point in our DFT code (108 atoms): 17 s on one H100.", "r²SCAN+rVV10 spin–orbit single point with a search for a lower electronic state in our DFT code, 3 runs (108 atoms): 24 to 82 s each on one H200.", "HSE06 search for a lower electronic state in our DFT code, 3 runs (108 atoms): 83 to 106 s each on one H100.", "r²SCAN+rVV10 search for a lower electronic state in our DFT code, in which at least one calculation stopped for want of memory (108 atoms): 716 s on 16 vCPUs (Intel Xeon).", "r²SCAN+rVV10 search for a lower electronic state in our DFT code (108 atoms): 33 s on one H100.", "screened hybrid single point with a search for a lower electronic state in our DFT code (108 atoms): 201 s on one H200.", "r²SCAN+rVV10 spin–orbit single point with a search for a lower electronic state in our DFT code (108 atoms): 101 s on one H100."]}